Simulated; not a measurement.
{"formula": "AgNiAuF6", "space_group": "P-31c", "property": "effective masses", "method": {"name": "r²SCAN+U without spin–orbit coupling or phonons, as the bare bands' conductivity masses, averaged over each edge's carriers at 300 K", "program": "The DFT code and BoltzTraP2 26.3.1"}, "notes": ["A carrier's mass is the harmonic mean over directions.", "The distance to the next band is the least at one k-point, among the states within 0.1 eV of the edge.", "Spin–orbit coupling on its heavy atoms can change the masses markedly.", "The moments are held in their order, which a real crystal may have lost at 300 K. Another order, even of nearly the same energy, can halve or double a heavy mass.", "Values are capped at 50 mₑ. A heavier mass is only rough, and the interpolation's noise can make it far too light.", "These masses can depend strongly on the U, and with the same U two codes differed by a quarter in one of our tests. Real carriers in such a crystal may hop as small polarons, which are left out.", "Coordinates of k are in the reciprocal axes of the conventional cell.", "The remaining notes are on the crystal's structure and ground state.", "r²SCAN+U can choose the wrong magnetic order, or give one to a crystal that really has none."], "caution": "Some of these results are doubtful; see the notes after them.", "values": {"electron_mass_mₑ": 13, "electron_masses_by_direction_mₑ": {"in the ab plane": 8.6, "along c": "over 50"}, "electron_density_of_states_mass_mₑ": 15, "effective_density_of_conduction_states_at_300_K_per_cm3": 1.4e+21, "conduction_bottom_at": "near k = (0.33, 0.33, 0.29)", "distance_to_the_next_conduction_band_of_its_spin_eV": 0.11, "hole_mass_mₑ": 6.9, "hole_masses_by_direction_mₑ": {"in the ab plane": 7.9, "along c": 5.6}, "hole_density_of_states_mass_mₑ": 12, "effective_density_of_valence_states_at_300_K_per_cm3": 1.1e+21, "valence_top_at": "near k = (0.33, 0.33, 0.29)", "distance_to_the_next_valence_band_of_its_spin_eV": 0.0}, "structure": {"cell": {"a": 5.483, "c": 9.838}, "sites": [["Ag", "2b", 0, 0, 0], ["Ni", "2c", "1/3", "2/3", 0.25], ["Au", "2d", "2/3", "1/3", 0.25], ["F", "12i", 0.0188, 0.3633, 0.1394]], "relaxed_in": "r²SCAN+U (U = 2.4 eV on Ni)", "starting_structure": "a calculated one from the Alexandria database"}, "ground_state": {"method": "r²SCAN+U", "program": "dft", "energy_above_hull_meV_per_atom": 162, "magnetic_order": "antiferromagnetic"}, "notes_on_the_results": {"notes": ["Electrons, whose edge lies at a point near k = (0.33, 0.33, 0.29): 8.60 mₑ in the ab plane and 770 along c, with a harmonic mean of 12.8. Their density-of-states mass, with all bands and valleys, is 14.8 mₑ. At the edge's own wavevector, the next band of its spin lies 0.19 eV higher. Among the states within 0.1 eV of the edge, that vertical distance falls to about 0.11 eV.", "The gap of these bands, 0.63 eV, is well under HSE06's, 1.60, but HSE06 can overstate the gaps of such compounds, so either may be the nearer.", "The remaining notes are on the crystal's structure and ground state.", "The crystal has moments on Au, which has no U, and in our tests on such compounds the gap in r²SCAN+U was typically a third of HSE06's."], "on_the_method": {"known_error": "We have no test on magnets or on bands as narrow as its electrons' and holes', whose masses depend strongly on the functional and the U, and whose real carriers often hop as small polarons."}}, "run_times": {"this_property": ["r²SCAN+U single point with band energies, 5 runs (18 atoms, 196 k-points, spin-polarised): from 23 s (bands at 2 k-points) to 1.8 min (bands at 320 k-points) on 16 vCPUs (AMD EPYC), summing to 5.6 min.", "BoltzTraP2, band interpolation and Boltzmann transport (18 atoms, 12 bands, 239 irreducible k-points): 7 s on 4 vCPUs (AMD EPYC).", "Together these used 91 vCPU-minutes."]}}